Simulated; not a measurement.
{"formula": "Rb2KInF6", "space_group": "P2_1/c", "property": "effective masses", "method": {"name": "r²SCAN without spin–orbit coupling or phonons, as the bare bands' conductivity masses, averaged over each edge's carriers at 300 K", "program": "The DFT code and BoltzTraP2 26.3.1", "known_error": "We have no test on bands as narrow as its holes', whose masses depend strongly on the functional, and whose real carriers often hop as small polarons, while in our tests the electrons' masses of 12 semiconductors were 8% off HSE06's."}, "notes": ["A carrier's mass is the harmonic mean over directions.", "The distance to the next band is the least at one k-point, among the states within 0.1 eV of the edge.", "Coordinates of k are in the reciprocal axes of the conventional cell.", "The remaining notes are on the crystal's structure and ground state.", "The gap of a halide in r²SCAN is typically 25 to 35% too narrow, by our tests."], "structure": {"cell": {"a": 6.389, "b": 6.48, "c": 11.075, "beta": 125.08}, "sites": [["Rb", "4e", 0.259, 0.0378, 0.75], ["K", "2a", 0, 0, 0], ["In", "2d", 0.5, 0, 0.5], ["F", "4e", 0.2035, 0.0247, 0.2772], ["F", "4e", 0.2754, 0.6875, 0.0354], ["F", "4e", 0.3599, 0.2404, 0.0432]], "relaxed_in": "r²SCAN", "starting_structure": "a measured one from the Crystallography Open Database"}, "values": {"electron_mass_mₑ": 0.59, "electron_density_of_states_mass_mₑ": 0.58, "effective_density_of_conduction_states_at_300_K_per_cm3": 1.1e+19, "conduction_bottom_at": "Γ", "distance_to_the_next_conduction_band_eV": 1.23, "hole_mass_mₑ": 7.9, "hole_masses_by_direction_mₑ": {"along b": 7.4, "at 6° from a": 8.0, "at 6° from the normal to the ab plane": 8.3}, "hole_density_of_states_mass_mₑ": 19, "effective_density_of_valence_states_at_300_K_per_cm3": 2.1e+21, "valence_top_at": "zone-boundary point k = (0.5, 0, 0)", "distance_to_the_next_valence_band_eV": 0.0}, "ground_state": {"method": "r²SCAN", "program": "dft", "energy_above_hull_meV_per_atom": 0, "magnetic_order": "none"}, "notes_on_the_results": {"notes": ["Two bands meet at the valence top, to within 5 meV."]}, "run_times": {"this_property": ["r²SCAN single point with band energies, 5 runs (20 atoms, 24 k-points): from 11 s (bands at 48 k-points) to 25 s (bands at 290 k-points) on 16 vCPUs (AMD EPYC), summing to 1.7 min.", "BoltzTraP2, band interpolation and Boltzmann transport (20 atoms, 20 bands, 550 irreducible k-points): 11 s on 4 vCPUs (AMD EPYC).", "Together these used 27 vCPU-minutes."]}}